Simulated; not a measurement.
{"formula": "Ba6SbAs2I3", "space_group": "C2/m", "property": "Bader charges", "method": {"name": "r²SCAN+rVV10, with Bader's analysis of the density", "program": "our DFT code", "known_error": "In our tests on over 100 crystals, our DFT code's and VASP's mean charges of an element differed by 0.01 e in the median, and by about 0.3 e at most, in perchlorates, where our DFT code's match a calculation with all the electrons."}, "notes": ["A Bader charge is not an oxidation state: in a salt it's usually smaller, and in an alloy it also counts how the atoms share the space.", "Our own script averages the atoms' charges, and gives any maximum of the density on a bond between two like atoms of a non-metal or metalloid to those atoms.", "The values leave out spin–orbit coupling.", "The remaining notes are on the crystal's structure and ground state.", "The gap in r²SCAN+rVV10 is typically 20 to 30% too narrow, by our tests."], "values": {"mean_charges_e": {"Ba": 1.35, "Sb": -1.84, "As": -1.88, "I": -0.83}, "mean_basin_volumes_Å3": {"Ba": 30.9, "Sb": 58.2, "As": 48.8, "I": 56.6}}, "structure": {"cell": {"a": 8.47, "b": 14.669, "c": 8.697, "beta": 108.97}, "sites": [["Ba", "4i", 0.2757, 0, 0.7909], ["Ba", "8j", 0.2428, 0.1728, 0.2096], ["Sb", "2a", 0, 0, 0], ["As", "4g", 0, 0.3332, 0], ["I", "2d", 0, 0.5, 0.5], ["I", "4h", 0, 0.1638, 0.5]], "relaxed_in": "r²SCAN+rVV10", "starting_structure": "a calculated one from the Alexandria database"}, "ground_state": {"method": "r²SCAN+rVV10", "program": "our DFT code", "energy_above_hull_meV_per_atom": 3, "magnetic_order": "none"}, "run_times": {"this_property": ["Our DFT code, r²SCAN+rVV10 single point with Bader charges (12 atoms, 84 k-points): 20 s on 16 vCPUs (Intel Xeon)."]}}